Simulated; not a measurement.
{"formula": "BaBiTe2F", "space_group": "P4/nmm", "property": "band gap", "method": {"name": "HSE06, without phonons or spin–orbit coupling, but for the values that name the coupling", "program": "dft", "known_error": "In our tests on 56 compounds of Tl, Pb or Bi, HSE06 without spin–orbit coupling missed the measured gap by 0.5 eV on average, and was usually too wide."}, "notes": ["HSE06's band edges were sought on its k-mesh, at points where the ground state's bands lie at or near their edges, and where its own levels pointed to a narrower gap. So a place that symmetry doesn't fix is usually taken from those bands, and is only rough.", "The change that spin–orbit coupling makes to the gap is from HSE06 made self-consistent with it.", "The gap with the coupling is the one to compare with measurement.", "In our tests on 16 gaps under 4 eV, HSE06 with the coupling was 0.2 eV narrower than measured on average, and it can be 1 eV narrower in an ionic crystal.", "Coordinates of k are in the reciprocal axes of the conventional cell.", "The remaining notes are on the crystal's structure and ground state.", "The ground state's two gaps alone don't show whether spin–orbit coupling has inverted the bands."], "caution": "Some of these results are doubtful; see the notes after them.", "structure": {"origin_choice": 2, "cell": {"a": 4.461, "c": 15.795}, "sites": [["Ba", "2c", 0.25, 0.25, 0.0919], ["Bi", "2c", 0.25, 0.25, 0.628], ["Te", "2c", 0.25, 0.25, 0.4026], ["Te", "2c", 0.25, 0.25, 0.8075], ["F", "2a", 0.75, 0.25, 0]], "relaxed_in": "r²SCAN+rVV10", "starting_structure": "a calculated one from the Alexandria database"}, "values": {"band_gap_eV": 0.92, "gap_type": "indirect", "valence_top_at": "Γ", "conduction_bottom_at": "near k = (0.47, 0, 0.36)", "least_direct_gap_eV": 1.09, "least_direct_gap_at": "near k = (0.47, 0, 0.36)", "band_gap_with_spin_orbit_eV": 0.28, "least_direct_gap_with_spin_orbit_eV": 0.45}, "ground_state": {"method": "r²SCAN+rVV10", "program": "dft", "energy_above_hull_meV_per_atom": 43, "band_gap_eV": 0.65, "band_gap_with_spin_orbit_eV": 0.07, "magnetic_order": "none"}, "notes_on_the_results": {"notes": ["In so narrow a gap the coupling may have inverted the bands, which this calculation doesn't check."]}, "run_times": {"this_property": ["HSE06 single point with band energies, 3 runs (10 atoms): from 14 s (18 k-points, bands at 7 k-points) to 23 s (36 k-points, bands at 6 k-points) on 16 vCPUs (AMD EPYC), summing to 57 s.", "HSE06+SOC single point with band energies, 4 runs (10 atoms, 36 k-points): from 1.7 min (bands at 11 k-points) to 2.6 min (bands at 10 k-points) on 32 vCPUs (AMD EPYC), summing to 8.5 min.", "Together these used 4.8 vCPU-hours."]}}